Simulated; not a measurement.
{"formula": "Rb3K4NaBr8", "space_group": "R-3m", "property": "relaxed structure and formation energy", "method": {"name": "r²SCAN+rVV10", "program": "dft"}, "notes": ["A learned potential took the relaxation's first steps, and DFT finished it. No distortion of lower symmetry was looked for, except any that an order of spins or orbitals brings, so the crystal may be unstable against one.", "The hull is built from a list of measured and predicted phases of these elements, in the same method. Most of those were relaxed by a learned potential and then loosely by DFT, which in a few left the potential's cell as it was.", "A label such as K1 counts that element's sites, in the structure's order.", "The formation energy is relative to bcc Rb, bcc K, bcc Na and solid Br₂.", "Our list of phases has no other structure of this formula, so none was compared.", "The gap of a halide in r²SCAN+rVV10 is typically 25 to 35% too narrow, by our tests."], "caution": "Some of these results are doubtful; see the notes after them.", "values": {"formation_energy_eV_per_atom": -1.938, "energy_above_hull_meV_per_atom": 21, "cohesive_energy_eV_per_atom": 3.14, "band_gap_eV": 4.83, "density_g_per_cm3": 3.11, "volume_Å3_per_atom": 35.88, "magnetic_order": "none", "dimensions_of_bonding": 3, "is_polar": false, "nearest_neighbours_Å": {"Na–Br": 3.18, "K–Br": 3.24, "Rb–Br": 3.36}, "neighbours": {"Rb": "6 Br at 3.36 Å [RbBr₆ octahedron, angles 86 to 94°]", "K1": "6 Br at 3.42 Å [KBr₆ octahedron]", "K2": "6 Br at 3.24 Å [KBr₆ octahedron, angles 86 to 94°]", "Na": "6 Br at 3.18 Å [NaBr₆ octahedron]", "Br1": "3 K at 3.24 Å and 3 Rb at 3.36 Å", "Br2": "1 Na at 3.18 Å, 3 K (2 at 3.24 and 1 at 3.42 Å) and 2 Rb at 3.36 Å"}, "lowest_mixture_of_other_formulas": [{"formula": "KBr", "space_group": "Fm-3m", "share_of_atoms": 0.5, "formation_energy_eV_per_atom": -1.979, "structure_is_from": "the Materials Project"}, {"formula": "RbBr", "space_group": "Pm-3m", "share_of_atoms": 0.375, "formation_energy_eV_per_atom": -1.985, "structure_is_from": "the Materials Project"}, {"formula": "NaBr", "space_group": "Fm-3m", "share_of_atoms": 0.125, "formation_energy_eV_per_atom": -1.8, "structure_is_from": "the Materials Project"}], "energy_above_that_mixture_meV_per_atom": 21}, "structure": {"cell": {"a": 9.332, "c": 22.836}, "sites": [["Rb", "9d", 0.5, 0, 0.5], ["K", "3a", 0, 0, 0], ["K", "9e", 0.5, 0, 0], ["Na", "3b", 0, 0, 0.5], ["Br", "6c", 0, 0, 0.2546], ["Br", "18h", 0.158, 0.842, 0.5832]], "relaxed_in": "r²SCAN+rVV10", "before_relaxation": {"source": "a calculated one from the Alexandria database", "space_group": "R-3m", "cell": {"a": 9.54, "c": 23.353}, "sites": [["Rb", "9d", 0.5, 0, 0.5], ["K", "3a", 0, 0, 0], ["K", "9e", 0.5, 0, 0], ["Na", "3b", 0, 0, 0.5], ["Br", "6c", 0, 0, 0.2542], ["Br", "18h", 0.1586, 0.8414, 0.5831]]}}, "notes_on_the_results": {"notes": ["The RbBr in the mixture lies 3 meV per atom below its usual form, which is in space group Fm-3m (COD 9009737).", "No moments survive from a start with parallel spins.", "Whether the band gap is direct is left open, since the calculated cell is nearly 4 copies of a smaller one, whose bands it folds together."], "on_the_method": {"known_error": "On compounds with a large volume per atom in our tests, it missed measured formation enthalpies by 0.06 eV per atom and volumes by 1.7% on average. Its competing phases and elements may have used any of our builds. Put on one zero, their energies agreed within 0.13 meV per atom in nine of ten, but about one magnetic run in fifty ended in another state."}}, "run_times": {"relaxation_and_ground_state": ["The learned potential PET-MAD, first guess at the structure, which DFT may not use (16 atoms): 11 s on 4 vCPUs (AMD EPYC).", "r²SCAN+rVV10 single point (16 atoms, 16 k-points, spin-polarised): 11 s on 4 vCPUs (Intel Xeon).", "r²SCAN+rVV10 relaxation, 2 runs (16 atoms): 8 s (16 k-points, 5 steps) and 13 s (4×4×4 k-mesh, 2 steps) on 16 vCPUs (Intel Xeon).", "r²SCAN+rVV10 single point with band energies (16 atoms, 16 k-points, bands at 30 k-points): 13 s on 16 vCPUs (Intel Xeon).", "r²SCAN+rVV10 single point with band energies (16 atoms, 16 k-points, bands at 3 k-points): 8 s on 4 vCPUs (Intel Xeon).", "Together these used 11 vCPU-minutes."]}}